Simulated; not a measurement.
{"formula": "Sc4CuAu3", "space_group": "R-3m", "property": "relaxed structure and formation energy", "method": {"name": "r²SCAN", "program": "our DFT code", "known_error": "On alloys and other crystals with few anions or none in our tests, it missed measured formation enthalpies by 0.05 eV per atom and volumes by 1.5% on average. Its competing phases and elements may have used any of our builds. Put on one zero, their energies agreed within 0.13 meV per atom in nine of ten, but about one magnetic run in fifty ended in another state."}, "notes": ["A learned potential took the relaxation's first steps, and DFT finished it. No distortion of lower symmetry was looked for, except any that an order of spins or orbitals brings, so the crystal may be unstable against one.", "The values with spin–orbit coupling rest on a further run, with no atom moved. All the others leave it out. In our tests on six compounds, our DFT code and VASP differed by 0.01 eV per atom on average in the coupling's effect on the formation energy.", "The hull is built from a list of measured and predicted phases of these elements, in the same method. Most of those were relaxed by a learned potential and then loosely by DFT, which in a few left the potential's cell as it was.", "In our tests the cohesive energies of 22 transition metals missed by 0.4 eV per atom on average, and a compound carries its elements' errors in proportion.", "The states at the Fermi level are averaged over about 0.1 eV.", "A label such as Sc1 counts that element's sites, in the structure's order.", "The formation energy is relative to hcp Sc (ferromagnetic in r²SCAN, unlike the real metal; the moments lower that metal by about 40 meV per Sc atom), fcc Cu and fcc Au.", "Our list of phases has no other structure of this formula, so none was compared."], "values": {"formation_energy_eV_per_atom": -0.712, "energy_above_hull_meV_per_atom": 6, "cohesive_energy_eV_per_atom": 4.5, "band_gap_eV": 0.0, "states_at_fermi_level_per_eV_per_atom": 0.59, "unenhanced_sommerfeld_coefficient_mJ_per_K2_per_mol_of_atoms": 1.38, "density_g_per_cm3": 9.18, "volume_Å3_per_atom": 18.86, "magnetic_order": "none", "formation_energy_with_spin_orbit_eV_per_atom": -0.742, "band_gap_with_spin_orbit_eV": 0.0, "states_at_fermi_level_with_spin_orbit_per_eV_per_atom": 0.59, "dimensions_of_bonding": 3, "is_polar": false, "nearest_neighbours_Å": {"Sc–Au": 2.8, "Sc–Cu": 2.89}, "neighbours": {"Sc1": "1 Cu at 2.89 Å, 7 Au (3 at 2.91, 3 at 2.93 and 1 at 3.05 Å) and 6 Sc (3 at 3.35 and 3 at 3.39 Å)", "Sc2": "5 Au (1 at 2.80, 3 at 2.87 and 1 at 2.93 Å), 3 Cu at 2.90 Å and 6 Sc (3 at 3.33 and 3 at 3.35 Å)", "Cu": "8 Sc (2 at 2.89 and 6 at 2.90 Å) and 6 Au at 3.30 Å", "Au1": "8 Sc (6 at 2.91 and 2 at 2.93 Å) and 6 Au at 3.41 Å", "Au2": "8 Sc at 2.80 to 3.05 Å, 3 Cu at 3.30 Å and 3 Au at 3.41 Å"}, "lowest_mixture_of_other_formulas": [{"formula": "ScAu", "space_group": "Cmcm", "share_of_atoms": 0.571, "formation_energy_eV_per_atom": -0.86, "structure_is_by_analogy": true}, {"formula": "Sc2Au", "space_group": "Pnma", "share_of_atoms": 0.268, "formation_energy_eV_per_atom": -0.715, "structure_is_from": "the Materials Project"}, {"formula": "Sc2Cu7", "space_group": "C2/m", "share_of_atoms": 0.161, "formation_energy_eV_per_atom": -0.219, "structure_is_from": "our own calculations"}], "energy_above_that_mixture_meV_per_atom": 6}, "structure": {"cell": {"a": 4.734, "c": 23.322}, "sites": [["Sc", "6c", 0, 0, 0.1237], ["Sc", "6c", 0, 0, 0.3743], ["Cu", "3a", 0, 0, 0], ["Au", "3b", 0, 0, 0.5], ["Au", "6c", 0, 0, 0.2543]], "relaxed_in": "r²SCAN", "before_relaxation": {"source": "a calculated one from the Alexandria database", "space_group": "R-3m", "cell": {"a": 4.771, "c": 23.488}, "sites": [["Sc", "6c", 0, 0, 0.1237], ["Sc", "6c", 0, 0, 0.3742], ["Cu", "3a", 0, 0, 0], ["Au", "3b", 0, 0, 0.5], ["Au", "6c", 0, 0, 0.2541]]}}, "notes_on_the_results": {"notes": ["The ScAu in the mixture lies 5 meV per atom below a measured form, which is in space group Pm-3m (COD 1510291).", "The relaxed crystal is itself among the listed phases, one from Alexandria.", "No lower state came from starting with parallel spins."]}, "run_times": {"relaxation_and_ground_state": ["The learned potential PET-MAD, first guess at the structure, which DFT may not use (8 atoms): 9 s on 4 vCPUs (AMD EPYC).", "Our DFT code, r²SCAN single point, 5 runs (8 atoms): from 10 s (256 k-points, light settings) to 24 s (784 k-points) on 4 vCPUs (AMD EPYC), summing to 75 s.", "Our DFT code, r²SCAN relaxation (8 atoms, 256 k-points, 4 steps): 20 s on 4 vCPUs (AMD EPYC).", "Our DFT code, r²SCAN single point with band energies (8 atoms, 338 k-points, bands at 154 k-points): 8 s on 16 vCPUs (AMD EPYC).", "Our DFT code, r²SCAN single point with density of states (8 atoms, 108 k-points, 864-point k-mesh for the density of states): 15 s on 4 vCPUs (AMD EPYC).", "Our DFT code, r²SCAN+SOC single point with density of states (8 atoms, 108 k-points, 864-point k-mesh for the density of states): 15 s on 16 vCPUs (AMD EPYC).", "Together these used 14 vCPU-minutes."]}}